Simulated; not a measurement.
{"formula": "Mn3Cr2V(PO4)6", "space_group": "P1", "property": "Bader charges", "method": {"name": "r²SCAN+U (U = 1.7 eV on Mn, 1 eV on Cr and 1 eV on V), with Bader's analysis of the density", "program": "our DFT code", "known_error": "In our tests on over 100 crystals, our DFT code's and VASP's mean charges of an element differed by 0.01 e in the median, and by about 0.3 e at most, in perchlorates, where our DFT code's match a calculation with all the electrons."}, "notes": ["Sites are numbered by element in the order of the structure's list, and are given only where an element's atoms differ by 0.05 e or more.", "A Bader charge is not an oxidation state: in a salt it's usually smaller, and in an alloy it also counts how the atoms share the space.", "Our own script averages the atoms' charges, and gives any maximum of the density on a bond between two like atoms of a non-metal or metalloid to those atoms.", "The remaining notes are on the crystal's structure and ground state.", "In our tests on oxides, the gap in r²SCAN with a U missed measured ones by 0.5 eV on average, and was about as often too wide as too narrow.", "r²SCAN+U can choose the wrong magnetic order, or give one to a crystal that really has none."], "caution": "The crystal's structure or ground state is in some doubt; see the notes after the results.", "values": {"mean_charges_e": {"Mn": 1.86, "Cr": 2.0, "V": 2.28, "P": 3.89, "O": -1.47}, "charges_of_unlike_sites_e": {"Mn1": 1.97, "Mn2": 1.64, "Mn3": 1.96, "O1": -1.48, "O2": -1.49, "O3": -1.48, "O4": -1.54, "O5": -1.46, "O6": -1.45, "O7": -1.5, "O8": -1.46, "O9": -1.54, "O10": -1.48, "O11": -1.5, "O12": -1.4, "O13": -1.52, "O14": -1.42, "O15": -1.43, "O16": -1.39, "O17": -1.47, "O18": -1.43, "O19": -1.42, "O20": -1.53, "O21": -1.43, "O22": -1.44, "O23": -1.43, "O24": -1.54}, "mean_basin_volumes_Å3": {"Mn": 8.4, "Cr": 8.8, "V": 6.9, "P": 2.8, "O": 14.7}}, "structure": {"cell": {"a": 8.243, "b": 8.24, "c": 8.383, "alpha": 62.35, "beta": 62.2, "gamma": 62.45}, "sites": [["Mn", "1a", 0, 0, 0], ["Mn", "1a", 0.206, 0.2049, 0.2073], ["Mn", "1a", 0.5073, 0.4904, 0.498], ["Cr", "1a", 0.3552, 0.3525, 0.3562], ["Cr", "1a", 0.8585, 0.847, 0.8536], ["V", "1a", 0.7056, 0.7042, 0.7131], ["P", "1a", 0.1102, 0.4051, 0.8018], ["P", "1a", 0.3111, 0.8927, 0.6028], ["P", "1a", 0.4037, 0.8001, 0.104], ["P", "1a", 0.6095, 0.2982, 0.9088], ["P", "1a", 0.8052, 0.1025, 0.4166], ["P", "1a", 0.9024, 0.6066, 0.307], ["O", "1a", 0.0411, 0.2434, 0.8451], ["O", "1a", 0.1033, 0.4567, 0.306], ["O", "1a", 0.1067, 0.9023, 0.7501], ["O", "1a", 0.1752, 0.3845, 0.9503], ["O", "1a", 0.2433, 0.8565, 0.0283], ["O", "1a", 0.2627, 0.4213, 0.5977], ["O", "1a", 0.3104, 0.0941, 0.4586], ["O", "1a", 0.3664, 0.7352, 0.5243], ["O", "1a", 0.3824, 0.9457, 0.1758], ["O", "1a", 0.415, 0.5949, 0.2486], ["O", "1a", 0.4637, 0.2965, 0.1079], ["O", "1a", 0.4621, 0.8363, 0.6947], ["O", "1a", 0.5397, 0.3281, 0.7591], ["O", "1a", 0.5987, 0.2605, 0.4285], ["O", "1a", 0.6099, 0.7773, 0.9454], ["O", "1a", 0.6934, 0.4602, 0.8462], ["O", "1a", 0.75, 0.533, 0.3363], ["O", "1a", 0.772, 0.0957, 0.924], ["O", "1a", 0.7767, 0.9417, 0.6194], ["O", "1a", 0.8496, 0.0355, 0.2586], ["O", "1a", 0.8381, 0.688, 0.4661], ["O", "1a", 0.9229, 0.7606, 0.1034], ["O", "1a", 0.9477, 0.6091, 0.7787], ["O", "1a", 0.9516, 0.1703, 0.4024]], "relaxed_in": "r²SCAN+U (U = 1.7 eV on Mn, 1 eV on Cr and 1 eV on V)", "starting_structure": "a calculated one from the Materials Project"}, "ground_state": {"method": "r²SCAN+U", "program": "our DFT code", "energy_above_hull_meV_per_atom": 90, "magnetic_order": "ferrimagnetic", "kind_of_order_is_decided_in_this_method": false}, "notes_on_the_results": {"notes": ["The remaining notes are on the crystal's structure and ground state.", "The magnetic order is undecided, since the lowest states are too close to rank with confidence.", "The gap depends on the order: in r²SCAN+U and on the same k-points, another state, with opposed spins and no net moment, has a gap that is 0.14 eV wider."]}, "run_times": {"this_property": ["Our DFT code, r²SCAN+U single point with Bader charges (36 atoms, 120 k-points, spin-polarised): 6.5 min on 16 vCPUs (Intel Xeon)."]}}